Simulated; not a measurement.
{"formula": "NbAgZn6", "space_group": "P4/mmm", "property": "plasma frequency and Fermi velocity", "method": {"name": "r²SCAN", "program": "The DFT code and BoltzTraP2 26.3.1", "known_error": "In our tests on 28 metals, its plasma frequencies missed the measured ones by 13% in the median and were mostly too high, most of all in the magnets Fe and FeSn, at 1.7 and 2.6 times the measured."}, "notes": ["BoltzTraP2 interpolated the bands from 175 irreducible k-points. The sums over the Fermi surface are at 300 K, without spin–orbit coupling. The plasma frequency is Drude's, unscreened. All electrons are taken to have one mean free path λ, which isn't calculated. Correlations that make electrons heavier are left out."], "structure": {"cell": {"a": 4.069, "c": 7.189}, "sites": [["Nb", "1a", 0, 0, 0], ["Ag", "1b", 0, 0, 0.5], ["Zn", "1c", 0.5, 0.5, 0], ["Zn", "1d", 0.5, 0.5, 0.5], ["Zn", "4i", 0, 0.5, 0.2526]], "relaxed_in": "r²SCAN", "starting_structure": "a calculated one from the Alexandria database"}, "values": {"plasma_frequency_eV": 4.89, "rms_fermi_velocity_1e5_m_per_s": 5.68, "resistivity_times_mean_free_path_1e-16_ohm_m2": 13.1, "lowest_plasma_frequency_eV": 3.9, "highest_plasma_frequency_eV": 5.31, "resistivity_times_mean_free_path_along_best_axis_1e-16_ohm_m2": 11.6, "resistivity_times_mean_free_path_along_worst_axis_1e-16_ohm_m2": 17.8}, "ground_state": {"method": "r²SCAN", "program": "dft", "energy_above_hull_meV_per_atom": 65, "magnetic_order": "none"}, "notes_on_the_results": {"notes": ["The plasma frequency is 5.31 eV in the ab plane and 3.90 along c, with a root mean square of 4.89. On their own k-mesh, these sums have 0.42 states per eV and atom at the Fermi level.", "The resistivity times λ is 11.6 × 10⁻¹⁶ Ω m² in the ab plane and 17.8 along c, with a harmonic mean of 13.1."]}, "run_times": {"this_property": ["r²SCAN single point with band energies, 2 runs (8 atoms, 384 k-points): 10 s (bands at 75 k-points) and 14 s (bands at 175 k-points) on 4 vCPUs.", "r²SCAN single point with band energies (8 atoms, 384 k-points, bands at 320 k-points): 10 s on 16 vCPUs (AMD EPYC).", "BoltzTraP2, band interpolation and Boltzmann transport, 2 runs (8 atoms, 4 bands): 6 s (175 irreducible k-points) and 8 s (75 irreducible k-points) on 4 vCPUs (Intel Xeon).", "Together these used 5.2 vCPU-minutes."]}}